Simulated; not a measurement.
{"formula": "SrHI3O9", "space_group": "P2_1/c", "property": "an insulator's optical gap, which is its quasiparticle gap less the exciton's binding", "method": {"name": "G₀W₀ with the Bethe–Salpeter equation, starting from the crystal as relaxed in r²SCAN", "program": "dft", "as_run": ["Optical gap by G₀W₀ and the Bethe–Salpeter equation, in the DFT code, from r²SCAN's states on its structure from r²SCAN. Spin–orbit coupling, phonons and the ions' screening are left out."], "by_quantity": ["optical gap: G₀W₀ and the Bethe–Salpeter equation, for the lowest exciton, which may be dark or indirect"], "in_general": "The lowest singlet exciton's binding energy is taken off G₀W₀'s gap from r²SCAN, which copper can make 1 eV too low. Spin–orbit coupling, phonons and the ions' screening are left out. The result missed 45 measured optical gaps above 3 eV by 0.4 eV on average, against HSE06's 0.8. It was 0.3 eV too high in d⁰ and f⁰ oxides under 5 eV, probably partly because our basis is incomplete, and averaged 0.3 too low above 5 eV. The DFT code calculates the quasiparticle levels and solves the equation. Our own scripts extrapolate both in k-points and basis, subtract the binding from the gap, and use the Wannier–Mott formula for an exciton that is too wide.", "caveats": ["No parameter was fitted to measurement, but r²SCAN is G₀W₀'s usual start here because it came nearest to measured gaps in tests, which may have included this crystal."]}, "notes": ["Optical gap by G₀W₀ and the Bethe–Salpeter equation, in the DFT code, from r²SCAN's states on its structure from r²SCAN. Spin–orbit coupling, phonons and the ions' screening are left out."], "caution": "Some of these results are doubtful; see the notes after them.", "values": {"optical_gap_by_G₀W₀_and_the_Bethe–Salpeter_equation_in_eV": 4.52, "energy_of_the_lowest_direct_exciton_by_G₀W₀_and_the_Bethe–Salpeter_equation_in_eV": 4.52, "excess_of_the_least_direct_gap_over_the_band_gap_by_G₀W₀_before_the_exciton_in_eV": 0, "binding_energy_of_the_exciton_that_the_optical_gap_counts_in_eV": 0.83, "band_gap_by_G₀W₀_before_the_exciton_in_eV": 5.35, "is_found_to_have_a_dark_or_weak_lowest_exciton_with_no_bright_line_within_0.4_eV_(counted_as_no_if_its_brightness_isn't_calculated)": false}, "structure": {"cell": {"a": 7.085, "b": 16.1, "c": 7.385, "beta": 93.13}, "sites": [["Sr", "4e", 0.2401, 0.0437, 0.376], ["H", "4e", 0.0545, 0.63, 0.8138], ["I", "4e", 0.1515, 0.2307, 0.0324], ["I", "4e", 0.2667, 0.5256, 0.3772], ["I", "4e", 0.3814, 0.6859, 0.8641], ["O", "4e", 0.1147, 0.5144, 0.1736], ["O", "4e", 0.1401, 0.1849, 0.259], ["O", "4e", 0.1528, 0.1628, 0.6152], ["O", "4e", 0.1764, 0.0547, 0.0191], ["O", "4e", 0.1785, 0.6114, 0.769], ["O", "4e", 0.2198, 0.7455, 0.4695], ["O", "4e", 0.4094, 0.2213, 0.0129], ["O", "4e", 0.4459, 0.615, 0.0454], ["O", "4e", 0.478, 0.0245, 0.8011]], "relaxed_in": "r²SCAN", "starting_structure": "a calculated one from the Open Quantum Materials Database"}, "notes_on_the_results": {"notes": ["Band gap by G₀W₀: 5.35 eV, direct, at the zone-boundary point k = (0.5, 0, 0). Other k-points, in another valley or along a flat band, lie so near an edge in energy that whether the gap is direct is too close to tell. Taken at face value, the valence band is 0.03 eV lower at a point near k = (0.33, 0.5, 0.17) than at the zone-boundary point k = (0.5, 0, 0). Here k is in the reciprocal axes of the conventional cell.", "On r²SCAN's bands, all moved by one shift, the equation binds the lowest singlet exciton by 0.88 eV below the least direct gap, with an electronic permittivity of 3.31 in the random-phase approximation, after numerical corrections to the 0.85 and 0.83 eV that meshes of 8 and 16 k-points give. On G₀W₀'s own levels, by a run on a coarse mesh, that becomes 0.83 eV.", "Whether the lowest singlet is bright is not settled, since a finer mesh or more bands may change the order of the lowest levels.", "Optical gap: 4.52 eV, with a numerical error of about 0.09 eV.", "Spin–orbit coupling narrows r²SCAN's gap by 0.05 eV, which isn't included."], "on_the_method": {"uncertainty_of_the_calculation": {"optical gap": "0.09 eV"}}}, "run_times": {"this_calculation": ["G₀W₀@r²SCAN quasiparticle energies with their ground state, 4 runs (56 atoms): from 38 s (4 k-points, 2,142 bands, 100 eV screening cutoff) to 14 min (2 k-points, 8,239 bands, 260 eV screening cutoff) on 60 vCPUs (AMD EPYC), summing to 19 min.", "G₀W₀@r²SCAN quasiparticle energies with their ground state, 2 runs (56 atoms, 2 k-points): 35 s (2,142 bands, 100 eV screening cutoff) and 1.9 min (2,287 bands, 105 eV screening cutoff) on 16 vCPUs.", "r²SCAN single point with band energies, 4 runs (56 atoms): from 15 s (12 k-points, bands at 3 k-points) to 2.3 min (48 k-points, bands at 53 k-points) on 16 vCPUs, summing to 3.9 min.", "r²SCAN DFPT permittivity and Born charges with their ground state (56 atoms, 16 k-points, 72-point k-mesh for the field's response in a reduced basis): 17 min on 16 vCPUs (AMD EPYC).", "BSE@r²SCAN singlet and triplet excitons with their ground state and RPA screening, 3 runs (56 atoms, 75 valence and 12 conduction bands, 675 empty bands in the screening, 50 eV screening cutoff): from 5.2 min (8 k-points) to 39 min (16 k-points) on 16 vCPUs (AMD EPYC), summing to 49 min.", "BSE@r²SCAN singlet and triplet excitons with their ground state and RPA screening (56 atoms, 8 k-points, 86 valence and 46 conduction bands, 2,204 empty bands in the screening, 110 eV screening cutoff): 28 min on 32 vCPUs (AMD EPYC).", "BSE@G₀W₀@r²SCAN singlet exciton with its quasiparticle energies and ground state (56 atoms, 8 k-points, 75 valence and 12 conduction bands, 1,910 empty bands in the screening, 100 eV screening cutoff): 49 min on 32 vCPUs (AMD EPYC).", "r²SCAN+SOC single point with band energies (56 atoms, 12 k-points, with a search for the band edges over many further k-points): 2.8 min on 16 vCPUs (Intel Xeon).", "Together these used 80 vCPU-hours."]}}